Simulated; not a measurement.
{"material": "amorphous Si₃₈Al₃₇Ca₂₅ oxide", "nominal_atomic_percent": {"Al": 14.42, "Ca": 9.75, "O": 61.01, "Si": 14.81}, "how_its_cells_were_made": "The learned potential PET-MAD-S 1.6 cooled 6 melts of about 100 atoms (starting temperature 4100 to 4300 K) at 90 to 94 K/ps, with its pressure corrected to DFT's, to 45% of their starting temperature, and then to 300 K in a few ps. VASP, in r²SCAN+rVV10 without spin, then relaxed each glass's atoms and volume at 0 K. Springs kept the hot anions from pairing. So fast a quench leaves more disorder than a real glass has, and the composition may really crystallise or unmix.", "cells": 6, "density": {"method": "The volume that VASP's r²SCAN+rVV10 gave after the learned potential's quench.", "known_error": "It was 4% from the measured density (root mean square) in 45 oxide glasses and dense films.", "g_per_cm3": 2.71}, "thermal_conductivity": {"method": "Calculated by the harmonic theory of Allen and Feldman, in r²SCAN+rVV10 without spin, by our plane-wave PAW DFT code. That relaxed each cell's atoms again at its volume, to 0.003 eV/Å, and found its force constants by perturbation theory, at 500 eV and Γ. They were interpolated to 4×4×4 wavevectors, with the long-ranged forces of the Born charges. A mode's diffusivity sums its couplings to the others by the heat flux, and we gave that sum's delta function a Gaussian's standard deviation of 1.3 to 1.4 meV, which is four spacings of the lower half of the modes. The modes have Bose–Einstein statistics, and the structure is frozen at every temperature. Anharmonicity, the long free paths of sound waves, any electrons' heat and a film's interfaces are left out.", "known_error": "It usually reads low, and it failed its check on films. For about 55 bulk oxide glasses at room temperature, it gave a median 0.8 of the measured value, and 0.65 to 1.1 for eight in ten. About a quarter of those were measured as diffusivities, which we multiplied by our own heat capacities. For 19 oxide and nitride films the median was 0.8 too, but that range was 0.5 to 1.6, and it predicted the changes between one laboratory's films no better than assuming none. In–Zn and In–Ga–Zn oxides read 0.45 to 0.75, and no oxide of Hf or Zr could be checked. Other temperatures are nearly unchecked, and the cold values can be much lower still, as Si₃N₄'s was at 100 K.", "numerical_tests": "In tests on three to fourteen oxide cells each, other k-points, a higher cutoff or HSE06 moved the value at 300 K by under 2%. Twice the atoms moved Al₂O₃'s by 2%, and SiO₂'s by −1 ± 8%. VASP's force constants, with our own sum, agreed within 3% in two cells.", "at_300_k_w_per_m_k": 0.954, "its_standard_error_over_the_cells": 0.02, "by_cell_at_300_k_w_per_m_k": {"1": 0.981, "2": 0.932, "3": 0.927, "4": 0.951, "5": 0.918, "6": 1.02}, "thermal_diffusivity_at_300_k_mm2_per_s": 0.47, "by_temperature_w_per_m_k": {"100 K": 0.473, "150 K": 0.665, "200 K": 0.796, "250 K": 0.888, "300 K": 0.954, "400 K": 1.04, "500 K": 1.09, "600 K": 1.13}}, "minimum_thermal_conductivity": {"method": "Cahill and Pohl's formula, for comparison, with the speeds of sound from Voigt's averages of VASP's r²SCAN+rVV10 elastic constants. For those a learned potential proposed how the ions follow a strain.", "known_error": "For about 75 oxides and nitrides, the value at 300 K was a median 1.0 times the measured one, and 0.7 to 1.6 for eight in ten. Such cells' Young's moduli average about a fifth under the measured ones, so the speeds are probably a tenth low.", "longitudinal_and_transverse_speeds_km_per_s": [6.1, 3.46], "at_300_k_w_per_m_k": 1.1, "at_high_temperature_w_per_m_k": 1.3}, "thermodynamics": {"method": "Our harmonic sums over the same r²SCAN+rVV10 modes of our DFT code, at constant volume.", "known_error": "They weren't checked against measurements. They leave out anharmonicity, expansion, the glass transition and the configurational entropy.", "heat_capacity_j_per_g_k": {"100 K": 0.276, "150 K": 0.433, "200 K": 0.561, "250 K": 0.665, "300 K": 0.748, "400 K": 0.869, "500 K": 0.947, "600 K": 0.998}, "vibrational_entropy_at_300_k_j_per_k_and_mole_of_atoms": 15.7, "zero_point_energy_mev_per_atom": 90.3}, "vibrations": {"method": "Our sums over the same harmonic r²SCAN+rVV10 modes and Allen–Feldman diffusivities of our DFT code, with the cells pooled. A participation ratio is 1 where all atoms share a mode's energy equally.", "known_error": "They weren't checked against measurements. In four cells of various glasses, VASP's wavenumbers agreed within about 5 cm⁻¹ (root mean square). So small a cell describes the lowest band poorly, and overstates a localised mode's participation ratio.", "columns": ["per cent of the modes", "their mean diffusivity in mm²/s", "per cent of the conductivity at 300 K", "their mean participation ratio at Γ", "per cent of the infrared intensity at Γ, by the Born charges of every cell"], "by_wavenumber_per_cm": {"0 to 100": [5.5, 0.87, 15.4, 0.33, 0.7], "100 to 200": [14.7, 0.645, 29.6, 0.4, 2.8], "200 to 300": [14.9, 0.518, 22.4, 0.45, 4.9], "300 to 400": [13.4, 0.419, 14.6, 0.46, 7.7], "400 to 500": [11.3, 0.329, 8.4, 0.42, 10.0], "500 to 600": [7.3, 0.258, 3.6, 0.35, 5.5], "600 to 700": [7.1, 0.246, 2.7, 0.31, 7.2], "700 to 800": [5.9, 0.17, 1.2, 0.23, 9.8], "800 to 900": [4.8, 0.11, 0.5, 0.11, 13.1], "900 to 1000": [6.9, 0.146, 0.7, 0.15, 19.6], "1000 to 1100": [6.1, 0.206, 0.7, 0.14, 14.1], "1100 to 1200": [2.2, 0.198, 0.2, 0.08, 4.5]}}, "dielectric_response": {"method": "Perturbation theory in r²SCAN+rVV10 by our DFT code, on a shifted 2×2×2 mesh, with the ions' part from the harmonic modes at Γ. One soft mode can dominate that part in a cell, so these are medians over every cell.", "known_error": "These weren't themselves checked against measurements. In 356 oxide cells both constants were a median 2% above those of a method in VASP, whose static constant erred by about 25% against measured oxides. That one was 1.6 to 1.8 times too high for five of nine films with much La or Zr, and only 0.4 to 0.6 of the four highest measured constants, those of Nb₂O₅, SrTa₂O₆, LaLuO₃ and a bismuth borate.", "electronic_dielectric_constant": 2.57, "static_dielectric_constant": 7.53, "mean_born_charges_e": {"Al": 2.6, "Ca": 2.35, "O": -1.74, "Si": 3.05}}, "run_times": ["r²SCAN+rVV10 relaxation, perturbation theory with a field and Allen–Feldman sums in our DFT code, 6 runs (97 to 105 atoms): 345 to 430 s each on 16 vCPUs (AMD EPYC)."]}